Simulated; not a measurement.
{"formula": "TlAgPuTe3", "space_group": "Cmcm", "property": "electric field gradients and quadrupole couplings", "method": {"name": "r²SCAN+rVV10", "program": "dft", "known_error": "In our tests on 74 crystals, none a known magnet or with a U, 83 quadrupole couplings lay typically 10% from the measured ones, but small ones can be far off, and in four salts with nearly degenerate d orbitals Fe's Mössbauer splittings were mostly 1.6 to 3 times too large."}, "notes": ["The gradients are for atoms at rest. Vzz is the tensor's principal value of largest size. A site's number counts its element's sites in the structure's order.", "Spin–orbit coupling is left out, which can move the gradients at and beside Tl, Pu and Te. In our tests it moved some heavy elements' by next to nothing, and Bi's in Bi₂Se₃ by over half.", "We haven't compared a gradient at Tl with measurement, so the known error doesn't cover it.", "The gradients are those of the magnetic state, whose order, uneven filling of the orbitals or slight distortion can give a site a gradient or an asymmetry that the structure's symmetry forbids. Where it makes a site's atoms differ, the largest is given.", "The remaining notes are on the crystal's structure and ground state.", "A partly filled 5f shell has several states in r²SCAN, and a calculation can end in one that is up to 0.1 eV per atom above the lowest, with another gap and another ranking of the magnetic orders.", "r²SCAN+rVV10 can choose the wrong magnetic order, or give one to a crystal that really has none."], "caution": "Some of these results are doubtful; see the notes after them.", "structure": {"cell": {"a": 4.422, "b": 14.91, "c": 11.4}, "sites": [["Tl", "4c", 0, 0.2415, 0.25], ["Ag", "4c", 0, 0.5372, 0.25], ["Pu", "4a", 0, 0, 0], ["Te", "4c", 0, 0.9215, 0.25], ["Te", "8f", 0, 0.3612, 0.5473]], "relaxed_in": "r²SCAN+rVV10", "starting_structure": "a calculated one from the Alexandria database"}, "values": {"sites": {"Tl": {"Vzz_1e21_V_per_m2": -3.02, "asymmetry": 0.57}, "Ag": {"Vzz_1e21_V_per_m2": -2.34, "asymmetry": 0.48, "Vzz_axis": "along c"}, "Pu": {"Vzz_1e21_V_per_m2": null}, "Te1": {"Vzz_1e21_V_per_m2": -15.3, "asymmetry": 0.69}, "Te2": {"Vzz_1e21_V_per_m2": 14.5, "asymmetry": 0.42}}}, "ground_state": {"method": "r²SCAN+rVV10", "program": "dft", "energy_above_hull_meV_per_atom": 22, "magnetic_order": "antiferromagnetic"}, "notes_on_the_results": {"notes": ["In 10²¹ V/m², Vzz comes out as −16.6 (asymmetry 0.98) at Pu. That isn't given as a value, since the f shell may be partly filled, and this calculation can't be relied on for which of its orbitals are filled.", "By Löwdin's projections, Ag's d orbitals hold 9.81 electrons, and dxy + dx²−y² − (dxz + dyz)/2 − dz² is +0.03, with z along the axis of Vzz. These counts move charge from anions to cations, so they compare only between sites with like neighbours, and to about 0.03 electron. A positive imbalance makes Vzz more positive, but uneven p orbitals, which aren't counted, often outweigh it.", "Where the asymmetry is near 1, Vzz's sign and axis say little.", "The remaining notes are on the crystal's structure and ground state.", "The ground state's moments on plutonium are the spins alone, without the orbital moments that spin–orbit coupling brings. The real moments on plutonium, and their order, may be quite different, or they may vanish.", "In its magnetic order, a distortion strains the crystal by up to 0.3% and shifts atoms by up to 0.07 Å, which is averaged out in the structure that is given.", "The ground state's band edges weren't searched for again with spin–orbit coupling, so its gap with that may be too wide.", "In r²SCAN+rVV10, a gap as narrow as this crystal's is often half the real one, or less."]}, "run_times": {"this_property": ["r²SCAN+rVV10 single point with electric field gradients (24 atoms, 144 k-points, spin-polarised): 4.2 min on 16 vCPUs (AMD EPYC).", "r²SCAN+rVV10 single point (24 atoms, 144 k-points, spin-polarised): 4.7 min on 16 vCPUs (AMD EPYC).", "Together these used 2.4 vCPU-hours."]}}